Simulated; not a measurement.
{"formula": "CrCo3Ni4", "space_group": "I4/mmm", "property": "plasma frequency and Fermi velocity", "method": {"name": "r²SCAN", "program": "The DFT code and BoltzTraP2 26.3.1", "known_error": "In our tests on 28 metals, its plasma frequencies missed the measured ones by 13% in the median and were mostly too high, most of all in the magnets Fe and FeSn, at 1.7 and 2.6 times the measured."}, "notes": ["BoltzTraP2 interpolated the bands from 1470 irreducible k-points. The sums over the Fermi surface are at 300 K, without spin–orbit coupling. The plasma frequency is Drude's, unscreened. All electrons are taken to have one mean free path λ, which isn't calculated. Correlations that make electrons heavier are left out.", "These are the figures of the magnetic order that is given, and can change much with that order.", "The remaining notes are on the crystal's structure and ground state.", "r²SCAN puts the magnetic metals Cr, Fe and Co too low in energy beside many of their compounds, so one that has been made can seem unstable, most of all where that element is among its competing phases.", "r²SCAN can give a metal moments that are too large, or that the real one lacks, and can choose the wrong order."], "structure": {"cell": {"a": 3.463, "c": 14.409}, "sites": [["Cr", "2a", 0, 0, 0], ["Co", "2b", 0, 0, 0.5], ["Co", "4e", 0, 0, 0.2505], ["Ni", "8g", 0, 0.5, 0.1262]], "relaxed_in": "r²SCAN", "starting_structure": "a calculated one from the Alexandria database"}, "values": {"plasma_frequency_eV": 4.14, "rms_fermi_velocity_1e5_m_per_s": 3.14, "resistivity_times_mean_free_path_1e-16_ohm_m2": 10.6, "lowest_plasma_frequency_eV": 3.59, "highest_plasma_frequency_eV": 4.39, "resistivity_times_mean_free_path_along_best_axis_1e-16_ohm_m2": 9.31, "resistivity_times_mean_free_path_along_worst_axis_1e-16_ohm_m2": 14.4, "spin_polarisation_of_current_percent": 2}, "ground_state": {"method": "r²SCAN", "program": "dft", "energy_above_hull_meV_per_atom": 73, "magnetic_order": "ferromagnetic"}, "notes_on_the_results": {"notes": ["The plasma frequency is 4.39 eV in the ab plane and 3.59 along c, with a root mean square of 4.14.", "The resistivity times λ is 9.31 × 10⁻¹⁶ Ω m² in the ab plane and 14.4 along c, with a harmonic mean of 10.6.", "The mean plasma frequency is 2.96 eV for the majority spin and 2.90 eV for the minority spin, which add in squares. In these sums the two spins have 0.25 and 0.47 states per eV and atom, with root-mean-square velocities of 3.78 and 2.72 × 10⁵ m/s. With one relaxation time, the current's spin polarisation is 2%, in favour of the majority spin."]}, "run_times": {"this_property": ["r²SCAN single point with band energies, 11 runs (8 atoms, 1,125 k-points, spin-polarised): from 12 s (bands at 87 k-points) to 28 s (bands at 320 k-points) on 16 vCPUs, summing to 3.5 min.", "BoltzTraP2, band interpolation and Boltzmann transport, 4 runs (8 atoms, 18 bands): from 13 s (87 irreducible k-points) to 35 s (1,470 irreducible k-points) on 4 vCPUs (Intel Xeon), summing to 87 s.", "Together these used 61 vCPU-minutes."]}}